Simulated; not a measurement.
{"formula": "C12H24Ba2Cl2N4NiO18", "space_group": "P-1", "property": "magnetic ground state among collinear orders", "method": {"name": "r²SCAN+U+rVV10 (U = 2.4 eV on Ni)", "program": "dft", "known_error": "On oxides and halides with a U in our tests, it told rightly whether a magnet has a net moment or is an antiferromagnet in 158 of 184, missed measured ordered moments by 0.3 μB on average, and gave an order to 10 of 11 that really have none. Its competing phases and elements may have used any of our builds. Put on one zero, their energies agreed within 0.13 meV per atom in nine of ten, but about one magnetic run in fifty ended in another state."}, "notes": ["The moments are spins alone, and a site's is that within a sphere whose radius is about 0.4 of its atom's shortest bond.", "A label such as O4 counts that element's sites, in the structure's order.", "In our tests on oxides of divalent Mn or Ni, the gap in r²SCAN with a U was mostly too narrow, by up to 1.8 eV."], "caution": "Some of these results are doubtful; see the notes after them.", "structure": {"cell": {"a": 6.456, "b": 7.447, "c": 14.065, "alpha": 97.26, "beta": 96.48, "gamma": 93.82}, "sites": [["Ba", "2i", 0.2679, 0.1574, 0.5947], ["Ni", "1a", 0, 0, 0], ["C", "2i", -0.0029, 0.0194, 0.2022], ["C", "2i", 0.2097, 0.1026, 0.1893], ["C", "2i", 0.3354, 0.1725, 0.3714], ["C", "2i", 0.3565, 0.1817, 0.2661], ["C", "2i", 0.4275, 0.1902, 0.0819], ["C", "2i", 0.4329, 0.7229, 0.8413], ["O", "2i", 0.0461, 0.9833, 0.7145], ["O", "2i", 0.1104, 0.7415, 0.9961], ["O", "2i", 0.1215, 0.8035, 0.5129], ["O", "2i", 0.1241, 0.0377, 0.8754], ["O", "2i", 0.1484, 0.5203, 0.6331], ["O", "2i", 0.2857, 0.3119, 0.4209], ["O", "2i", 0.3538, 0.6404, 0.3827], ["O", "2i", 0.3817, 0.0296, 0.4033], ["O", "2i", 0.4356, 0.2225, 0.7885], ["N", "2i", 0.2492, 0.1065, 0.0983], ["N", "2i", 0.4682, 0.7284, 0.7503], ["H", "2i", 0.0359, 0.6526, 0.9439], ["H", "2i", 0.0959, 0.7075, 0.5525], ["H", "2i", 0.0441, 0.521, 0.6777], ["H", "2i", 0.0947, 0.6886, 0.0558], ["H", "2i", 0.212, 0.7523, 0.466], ["H", "2i", 0.2696, 0.5964, 0.6705], ["H", "2i", 0.2849, 0.6438, 0.3178], ["H", "2i", 0.2912, 0.6464, 0.8527], ["H", "2i", 0.3301, 0.5116, 0.3938], ["H", "2i", 0.3434, 0.1756, 0.8316], ["H", "2i", 0.4573, 0.1899, 0.0076], ["H", "2i", 0.4472, 0.7034, 0.1741], ["Cl", "2i", 0.0981, 0.5468, 0.175]], "relaxed_in": "r²SCAN+U+rVV10 (U = 2.4 eV on Ni)", "starting_structure": "a measured one from the Crystallography Open Database"}, "values": {"magnetic_order": "ferromagnetic", "kind_of_order_is_decided_in_this_method": false, "net_moment_μB_per_formula_unit": 2.0, "magnetisation_T": 0.035, "site_moments_μB": {"Ni": 1.7, "O4": 0.03, "N1": 0.03}}, "ground_state": {"method": "r²SCAN+U+rVV10", "program": "dft", "energy_above_hull_meV_per_atom": 126}, "notes_on_the_results": {"notes": ["The lowest orders that were compared lie within 1 meV per magnetic atom of each other, so in this method the crystal would order only below about 10 K, if at all, unless other pairs of spins couple more strongly.", "Its volume ends 5% smaller than in the measured structure from which it began. The calculation leaves out thermal and zero-point expansion.", "The magnetic order is undecided, since the lowest states are too close to rank with confidence. One of them has opposed spins and no net moment, and the values are for another.", "This is the lowest state found from nine collinear starts. With the full k-points, and relaxed only where that promised a gain, the best other state, in which the share of Ni–Ni pairs that are opposed is all at 6.46 Å, none at 7.45 Å and all at 14.07 Å, lies within 0.1 meV per Ni of it."]}}